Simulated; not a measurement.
{"formula": "Ir3Pd", "space_group": "I4/mmm", "property": "orbital make-up of the electronic states", "method": {"name": "r²SCAN, with Löwdin's projections of the states", "program": "our DFT code", "known_error": "In our tests on 61 crystals, our DFT code and VASP agreed within 0.05 eV on a centre and 1 point on a share nine times in ten, but another choice of orbitals often changes a share by 10 to 60% of itself, and typically moves a centre by 0.1 eV, or by 0.3 for an early metal's d and 0.7 for a metal's p."}, "notes": ["Our DFT code projects the states on free atoms' orbitals, made orthogonal by Löwdin's method, and our own script averages over energy, so counts and shares are approximate.", "A shell's centre is the mean energy of the middle 80% of its filled states, over all its element's atoms, and its marks are the means around their 10% and 90% points. Its count includes its share of the bonds, so a formally empty shell has one too.", "Energies are from the Fermi level, and states are counted down to −12 eV. A shell may have gaps between its marks, so its centre is a mean and needn't be a level. Weight in a distant band can pull a mark far out, and the centre too.", "Densities of states are of both spins, and are converged to about 5%, except beside narrow peaks and in dips. Those at the Fermi level are averaged over about 0.1 eV, so beside a steep edge they take in its tail.", "The rest of the states lies in shells that aren't named, such as most elements' outer s, or in no orbital, as between the atoms. Most metals' empty p shells aren't projected on, so their neighbours' counts and shares take in part of that weight.", "These states are calculated without spin–orbit coupling, which would split Ir 5d."], "values": {"filled_shells": {"Ir 5d": {"electrons_per_atom": 7.8, "centre_eV": -3.57, "lower_mark_eV": -6.5, "upper_mark_eV": -0.7}, "Pd 4d": {"electrons_per_atom": 9.1, "centre_eV": -3.94, "lower_mark_eV": -6.5, "upper_mark_eV": -1.2}}, "states_at_the_fermi_level_per_eV_per_atom": 1.16, "mean_states_per_eV_per_atom_in_ranges_from_the_fermi_level": {"−1.5 to 0 eV": 1.07, "−0.3 to 0 eV": 1.07, "0 to 0.3 eV": 1.14, "0 to 1.5 eV": 0.94}, "shares_at_the_fermi_level_percent": {"Ir 5d": 75, "Pd 4d": 20, "the rest": 6}, "states_at_the_fermi_level_per_eV_per_atom_of_its_element": {"Ir 5d": 1.15, "Pd 4d": 0.92}}, "structure": {"cell": {"a": 3.845, "c": 7.74}, "sites": [["Ir", "2a", 0, 0, 0], ["Ir", "4d", 0, 0.5, 0.25], ["Pd", "2b", 0, 0, 0.5]], "relaxed_in": "r²SCAN", "starting_structure": "a calculated one from the Alexandria database"}, "ground_state": {"method": "r²SCAN", "program": "our DFT code", "energy_above_hull_meV_per_atom": 127, "magnetic_order": "none"}, "notes_on_the_results": {"notes": ["Within 1.5 eV of the Fermi level the density of states, per eV and atom and averaged over about 0.1 eV, is highest (1.26) at +0.70 eV. Within 1.5 eV of the Fermi level it is lowest (0.35) at the upper end of that range."]}, "run_times": {"this_property": ["Our DFT code, r²SCAN single point with density of states (4 atoms, 10×10×10 k-mesh, 19×19×19 k-mesh for the density of states): 36 s on 4 vCPUs (Intel Xeon)."]}}